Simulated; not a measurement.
{"formula": "C28H29ClCuN3O4", "space_group": "P1", "property": "spin–orbit splittings at the band edges", "method": {"name": "r²SCAN with spin–orbit coupling", "program": "dft", "known_error": "In our tests on 11 semiconductors with no atom heavier than tellurium, r²SCAN's split-off energies were typically 5% under the measured ones (in Carrier and Wei, arXiv:cond-mat/0403409), while its gaps are usually too narrow, and its spin splittings have had only one test against measurement (Sakano et al., arXiv:1205.3005)."}, "notes": ["The bands, and so the gap, were made self-consistent with spin–orbit coupling, with no atom moved.", "Coordinates of k are in the reciprocal axes of the conventional cell.", "The remaining notes are on the crystal's structure and ground state.", "r²SCAN+rVV10 puts Cu's and Ag's filled d levels too high, so such a compound's gap is typically 0.6 to 1.1 eV too narrow, and can close."], "caution": "The crystal's structure or ground state is in some doubt; see the notes after the results.", "structure": {"cell": {"a": 7.536, "b": 8.794, "c": 9.365, "alpha": 81.78, "beta": 87.11, "gamma": 77.89}, "sites": [["N", "1a", -0.0009, -0.0009, 0.0004], ["N", "1a", 0.0286, 0.8546, 0.7475], ["N", "1a", 0.8328, 0.2264, 0.7932], ["H", "1a", 0.0099, 0.4153, 0.7989], ["H", "1a", 0.1179, 0.9685, 0.4882], ["H", "1a", 0.1022, 0.9145, 0.2087], ["H", "1a", 0.129, 0.5422, 0.5688], ["H", "1a", 0.1782, 0.7939, 0.0735], ["H", "1a", 0.1099, 0.7938, 0.4132], ["H", "1a", 0.2339, 0.2432, 0.8848], ["H", "1a", 0.2555, 0.268, 0.6127], ["H", "1a", 0.3062, 0.8107, 0.4962], ["H", "1a", 0.29, 0.1005, 0.105], ["H", "1a", 0.4017, 0.5271, 0.8738], ["H", "1a", 0.4359, 0.6569, 0.129], ["H", "1a", 0.4448, 0.0549, 0.4975], ["H", "1a", 0.4985, 0.4898, 0.6192], ["H", "1a", 0.5272, 0.0886, 0.2456], ["H", "1a", 0.5489, 0.775, 0.9106], ["H", "1a", 0.5844, 0.3607, 0.075], ["H", "1a", 0.6056, 0.813, 0.6475], ["H", "1a", 0.6782, 0.51, 0.2875], ["H", "1a", 0.6778, 0.3064, 0.4625], ["H", "1a", 0.7679, 0.939, 0.4099], ["H", "1a", 0.7495, 0.9658, 0.9388], ["H", "1a", 0.8584, 0.1557, 0.5373], ["H", "1a", 0.8214, 0.1274, 0.1467], ["H", "1a", 0.8466, 0.6476, 0.4301], ["H", "1a", 0.8476, 0.8238, 0.0808], ["H", "1a", 0.8943, 0.5809, 0.9939], ["H", "1a", 0.8926, 0.3481, 0.491], ["H", "1a", 1.0032, 0.2115, 0.0727], ["Cu", "1a", 0.068, 0.066, 0.7744], ["C", "1a", 0.0134, 0.5387, 0.7845], ["C", "1a", 0.0811, 0.608, 0.6575], ["C", "1a", 0.0874, 0.7671, 0.641], ["C", "1a", 0.147, 0.9156, 0.0954], ["C", "1a", 0.1579, 0.8408, 0.5023], ["C", "1a", 0.2918, 0.1427, 0.8301], ["C", "1a", 0.3211, 0.9828, 0.0732], ["C", "1a", 0.3118, 0.1581, 0.6785], ["C", "1a", 0.3734, 1.0006, 0.9147], ["C", "1a", 0.427, 0.0392, 0.6136], ["C", "1a", 0.4665, 0.8853, 0.1726], ["C", "1a", 0.484, 0.8835, 0.847], ["C", "1a", 0.5243, 0.4439, 0.8508], ["C", "1a", 0.5096, 0.7213, 0.1873], ["C", "1a", 0.5152, 0.9046, 0.6977], ["C", "1a", 0.5617, 0.9616, 0.2538], ["C", "1a", 0.5771, 0.4232, 0.7098], ["C", "1a", 0.6263, 0.352, 0.9635], ["C", "1a", 0.6465, 0.6368, 0.2786], ["C", "1a", 0.6971, 0.8771, 0.3466], ["C", "1a", 0.7313, 0.3111, 0.6836], ["C", "1a", 0.7403, 0.7142, 0.3592], ["C", "1a", 0.7811, 0.2454, 0.9306], ["C", "1a", 0.7923, 0.2791, 0.535], ["C", "1a", 0.878, 0.8937, 0.9795], ["C", "1a", 0.9021, 0.1467, 0.0473], ["C", "1a", 0.9482, 0.6302, 0.8925], ["C", "1a", 0.9564, 0.7873, 0.87], ["O", "1a", 0.1641, 0.2286, 0.3202], ["O", "1a", 0.1287, 0.5014, 0.3298], ["O", "1a", 0.2203, 0.3991, 0.1106], ["O", "1a", 0.4226, 0.3447, 0.306], ["Cl", "1a", 0.2335, 0.3685, 0.2669]], "relaxed_in": "r²SCAN+rVV10", "starting_structure": "a measured one from the Crystallography Open Database"}, "values": {"r²SCAN_gap_without_the_coupling_eV": 2.35, "r²SCAN_gap_with_the_coupling_eV": 2.34, "valence_top_at": "near k = (0.21, 0.46, 0)", "conduction_bottom_at": "near k = (0.42, 0.46, −0.12)", "valence_spin_splitting_meV": 1, "valence_spin_splitting_coefficient_α_eV_Å": "under 0.05", "conduction_spin_splitting_meV": 0, "conduction_spin_splitting_coefficient_α_eV_Å": "under 0.05"}, "ground_state": {"method": "r²SCAN+rVV10", "program": "dft", "energy_above_hull_meV_per_atom": 305, "magnetic_order": "none"}, "notes_on_the_results": {"notes": ["Without the coupling, neither edge is a threefold level that lies clear of the other bands, so no split-off energy is given.", "Spins at the valence edge: the band's two branches lie 1.4 meV apart. The edge lies 0.186 Å⁻¹ from the zone-boundary point k = (0, 0.5, 0), where time reversal makes them meet, and under 1 meV higher than the band there. Near that point they have no splitting that is linear in k, or one with a coefficient under 0.05 eV Å. The fit gives about 0.011, which is too small to be resolved here.", "Spins at the conduction edge: the band's two branches lie within 1 meV of each other. Near the zone-boundary point k = (0.5, 0.5, 0) they have no splitting that is linear in k, or one with a coefficient under 0.05 eV Å. The fit gives about 0.005, which is too small to be resolved here.", "The remaining notes are on the crystal's structure and ground state.", "The crystal's relaxation moved far from the starting structure."]}, "run_times": {"this_property": ["r²SCAN single point, 2 runs (66 atoms): 12 s (18 k-points) and 40 s (75 k-points) on 16 vCPUs (AMD EPYC).", "r²SCAN single point with band energies, 2 runs (66 atoms, 18 k-points): 24 s (bands at 23 k-points) and 59 s (bands at 80 k-points) on 16 vCPUs (AMD EPYC).", "r²SCAN+SOC single point with band energies (66 atoms, 18 k-points, with a search for the band edges over many further k-points): 2.5 min on 16 vCPUs (AMD EPYC).", "Together these used 76 vCPU-minutes."]}}